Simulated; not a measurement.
{"material": "amorphous Ge₂₅Si₂₅Te₅₀", "nominal_atomic_percent": {"Ge": 25.0, "Si": 25.0, "Te": 50.0}, "how_its_cells_were_made": "A learned potential (a NEP) cooled 6 melts of about 100 atoms (starting temperature 1200 K) at 0.7 K/ps, under 0.3 GPa, and another, PET-MAD, annealed them. VASP, in r²SCAN+rVV10 without spin, then relaxed each glass's atoms and volume at 0 K. The melts were cooled under a load, which was chosen to bring six trial glasses near their measured densities. So fast a quench leaves more disorder than a real glass has, and the composition may really crystallise or unmix.", "cell": "Number 3 of 6. One cell's values scatter about the glass's.", "atoms_in_the_cell": {"Ge": 25, "Si": 25, "Te": 50}, "structure": {"method": "A learned potential's quench, last relaxed in r²SCAN+rVV10 by our DFT code.", "cubic_cell_side_angstrom": 14.54, "positions_angstrom": {"Ge": [[10.35, 8.18, 6.35], [13.48, 5.23, 4.3], [6.91, 11.91, 2.69], [5.11, 6.74, 6.71], [10.84, 1.93, 10.44], [2.56, 14.54, 6.02], [3.12, 2.45, 13.53], [3.76, 5.36, 0.55], [2.1, 7.98, 10.75], [3.78, 11.08, 5.66], [12.27, 0.13, 9.53], [11.79, 4.24, 10.94], [4.6, 9.25, 14.02], [2.48, 4.78, 8.09], [12.69, 13.08, 1.94], [12.13, 8.19, 0.97], [4.32, 1.56, 9.72], [4.91, 13.84, 1.97], [10.65, 11.69, 11.58], [12.87, 11.71, 3.92], [5.86, 0.15, 8.32], [12.77, 9.33, 3.21], [9.76, 7.16, 4.03], [4.38, 4.01, 9.47], [13.4, 9.67, 9.9]], "Si": [[11.07, 12.58, 9.38], [8.33, 11.05, 11.56], [9.47, 6.67, 12.93], [11.01, 1.78, 3.91], [12.65, 0.87, 2.46], [11.24, 0.51, 5.91], [10.3, 7.86, 11.09], [11.35, 6.31, 9.62], [7.15, 5.98, 12.83], [0.3, 12.23, 5.2], [0.62, 3.58, 9.08], [3.72, 1.91, 5.1], [0.16, 14.48, 5.93], [5.61, 6.65, 11.17], [7.63, 0.55, 5.33], [13.07, 0.86, 7.36], [11.78, 9.58, 11.69], [6.76, 8.84, 4.48], [5.69, 12.69, 13.14], [11.04, 13.42, 13.19], [13.2, 14.25, 13.42], [1.31, 7.48, 1.69], [9.22, 0.49, 7.1], [5.5, 2.45, 14.15], [4.45, 1.53, 2.85]], "Te": [[8.86, 12.72, 8.13], [1.16, 10.51, 10.71], [8.39, 9.07, 9.92], [1.84, 1.39, 8.7], [10.34, 12.55, 0.91], [3.44, 11.82, 13.77], [10.78, 12.64, 5.16], [0.02, 12.65, 0.22], [3.73, 0.33, 11.93], [0.76, 9.72, 2.59], [13.06, 1.94, 0.2], [13.67, 7.18, 9.09], [2.49, 4.07, 5.53], [4.68, 9.01, 11.16], [3.16, 6.48, 2.97], [3.7, 13.02, 7.84], [2.4, 12.86, 3.85], [6.15, 6.71, 0.45], [2.68, 7.37, 7.94], [14.36, 4.02, 11.44], [5.93, 2.27, 6.33], [5.97, 9.29, 6.89], [8.83, 2.35, 8.74], [12.9, 7.82, 5.4], [5.75, 3.52, 1.97], [6.69, 12.88, 10.81], [8.87, 9.97, 3.71], [2.64, 0.85, 1.14], [10.13, 5.78, 7.5], [7.34, 10.74, 13.88], [13.16, 3.41, 7.51], [11.0, 4.74, 13.4], [6.48, 5.6, 8.94], [9.54, 7.98, 0.57], [12.49, 11.09, 7.92], [3.59, 5.17, 11.66], [1.25, 10.42, 6.64], [0.06, 1.59, 3.97], [2.2, 7.63, 13.88], [6.65, 0.14, 0.06], [6.39, 12.92, 5.17], [7.17, 3.45, 12.48], [7.16, 6.36, 4.35], [13.73, 6.0, 1.64], [14.29, 14.33, 11.17], [9.64, 0.89, 12.57], [8.64, 1.26, 3.15], [10.97, 4.35, 3.62], [13.47, 9.04, 13.44], [5.02, 9.93, 2.94]]}}, "density": {"method": "The volume that VASP's r²SCAN+rVV10 gave after the learned potential's quench.", "known_error": "It was about 4% under the measured density in 32 chalcogenide glasses and films.", "g_per_cm3": 4.81}, "thermal_conductivity": {"method": "Calculated by the harmonic theory of Allen and Feldman, in r²SCAN+rVV10 without spin, by our plane-wave PAW DFT code. That relaxed the cell's atoms again at its volume, to 0.003 eV/Å, and found its force constants by perturbation theory, at 300 eV and Γ. They were interpolated to 4×4×4 wavevectors. The long-ranged forces of the Born charges are left out in this cell, where the filled and empty levels at that k-point, which may be a defect's, lie within 0.5 eV, and the levels there are smeared by 0.05 eV. A mode's diffusivity sums its couplings to the others by the heat flux, and we gave that sum's delta function a Gaussian's standard deviation of 0.38 meV, which is four spacings of the lower half of the modes. The modes have Bose–Einstein statistics, and the structure is frozen at every temperature. Anharmonicity, the long free paths of sound waves, any electrons' heat and a film's interfaces are left out.", "known_error": "It usually reads low, and it failed its check on changes. For about 35 chalcogenide glasses and films at room temperature, it gave a median of about 0.75 of the measured value, and 0.6 to 1.15 for eight in ten. Most bulk selenides read about 0.7, as did Ge₂Sb₂Te₅, the best-measured film, while one laboratory's films and two Te-rich glasses mostly read high. It followed the changes among bulk Ge–Ga–Se glasses, but among like tellurides it did worse than assuming none. Other temperatures are unchecked, and many such glasses soften or crystallise below 600 K.", "at_300_k_w_per_m_k": 0.157, "along_x_y_and_z_at_300_k_w_per_m_k": [0.157, 0.166, 0.148], "by_temperature_w_per_m_k": {"100 K": 0.144, "150 K": 0.151, "200 K": 0.154, "250 K": 0.156, "300 K": 0.157, "400 K": 0.158, "500 K": 0.158, "600 K": 0.159}}, "run_times": ["r²SCAN+rVV10 relaxation, perturbation theory and Allen–Feldman sums in our DFT code (100 atoms): 965 s on 16 vCPUs (AMD EPYC)."]}